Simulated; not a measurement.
{"property": "capture of carriers at a defect's level", "host": "zinc-blende GaAs", "formula": "GaAs", "space_group": "F-43m", "defect": "Ga on a site of As next to Ga on a site of As", "symbol": "Ga_As–Ga_As", "level": "(0/-1)", "series": ["Capture at the levels of Ga_As–Ga_As in zinc-blende GaAs", "Capture at the (0/-1) level of Ga_As in zinc-blende GaAs, alone and with a neighbouring defect"], "method": "Every value is calculated by DFT, and not measured, in our plane-wave PAW DFT code. Each is under its method's name: the screened hybrid HSE06; DD-r²SCAN, which is r²SCAN with a share of 1/ε∞ = 0.086 of unscreened exact exchange; the middle-range hybrid HISS; or plain r²SCAN, whose gap is too narrow. The cell has 216 sites, on r²SCAN's lattice, with one mean-value k-point and smooth cutoffs centred on 300 eV (HSE06 and HISS) and 360 eV (DD-r²SCAN and r²SCAN). The defect's runs and the band edges take large frozen cores for As. Each charge's start came from a search of many sites, shapes and spins in r²SCAN and HSE06, on an earlier build. HSE06 relaxed those starts. To find two states that a downhill path joins, one charge's structure is then given the other charge and relaxed. Each method relaxed both states at those spins, and followed each along the line through the minima, with closed shells kept unpolarised. Lower electronic states were searched for at both minima's structures, and not at the other points. The points take a looser SCF tolerance than the default, which moved a test's energy by under 0.2 meV. Where the carrier leaves its orbital on the defect, the difference of the two curves is extended as a straight line. Levels have Kumagai and Oba's correction (Phys. Rev. B 89, 195205), and count from that method's own band edges. The ions beyond the cell are added, as a second vibration that a point charge displaces, to the relaxation energies, Huang–Rhys factors, light, barriers and cross-sections. Cross-sections follow Alkauskas, Yan and Van de Walle (Phys. Rev. B 90, 075202), on each method's anharmonic curves. All take HSE06's electron–phonon coupling with the bands within 26 meV of the edge, uncorrected for the cell's charge, and a point charge's Sommerfeld factor at HSE06's harmonic mean mass. That analysis is by our own code. There is no spin–orbit coupling, dispersion term, vibrational entropy or narrowing of the gap by vibrations.", "lab_check": {"result": "This kind missed most of the marks that were set before it was compared with measurements. Only its levels passed. The figures are HSE06's, mostly for Si, Ge and GaN, and no gate oxide or silicon nitride was checked.", "levels": "Passed in HSE06 and DD-r²SCAN, and missed in the other two. 55 of 57 were found, and missed by 0.13 eV on average (10% of the gap), and by up to 0.67. DD-r²SCAN's missed by 0.13, HISS's by 0.18 and r²SCAN's by 0.28. Differences within a host missed by 0.14 eV, which is 90% of their mean size, though those over 0.2 eV had the right sign in 93% of pairs. The only three in oxides (Ga₂O₃ and ZnO) were all about 0.4 eV too shallow (34 to 71% of their depth). HSE06's gaps of GaN and AlN are 8% too narrow, and the other hybrids' 5 to 16% too wide. Oxides' gaps may be further off.", "relaxation_energies": "Missed. 20 were too large by 0.17 eV on average (53% of the measured mean), as an offset and not a factor, and the other hybrids' were larger still. In GaN about 0.07 eV of that comes from how the measured ones are defined. Changes within a host were good to 28%, and those over 0.1 eV had the right sign in 96% of pairs. Ten phonon energies were 37% too low, largely as they leave out the ions beyond the cell.", "light": "Missed. All 16 energies were too low, by 0.45 eV on average (17%; DD-r²SCAN's missed by 12% and HISS's by 11%) and by up to 1.3 in ZnO, though changes over 0.2 eV within a host all had the right sign. Ten widths in GaN were within 11% on average, but their order was unreliable.", "cross_sections": "Missed badly. 30 of 44 got a value. The 16 that release under three times their relaxation energy were off by a median factor of 10, and by up to 10⁵. The other 14 were off by a median factor of about 6,000, and by up to 10¹⁰ or more, nearly all too low, as were all 7 at attractive centres.", "barriers": "Missed. The cross-sections' own had a value for only 11, which missed by 0.02 eV on average, or as much as their size. Of the 16 classical barriers on the curves, 8 were under 0.1 eV, and the rest were 0.12 to 2.3 eV. So a high barrier or a small cross-section here doesn't show that the real capture is slow."}, "known_error": "A random sample, of 69 levels of 25 defects, was repeated in HSE06 in a cell about twice as large, at one k-point. In gaps over 2 eV the levels moved by 0.3% of the gap on average, the relaxation energies by 1.5% of their mean and the barriers by 5% of theirs. In narrower gaps those were 1.3%, 7% and 27%, the last mostly in a few cases. Cross-sections typically moved under twofold, but at worst by over 10⁵ (in Ge). By the later, fuller set of those repeats, about one in nine distances between the minima, and one in seven Huang–Rhys factors, moved by 10% or more. Searching 26 crossings in all coordinates changed their barriers by about 20% of their mean, and lowered 5 by over 0.1 eV. In a small cell, VASP's HSE06 repeated 172 sums of the two relaxation energies to 0.3% of their mean in the wider gaps, and to 0.5% in the narrower. In one more it ended in another electronic state, and was 55% higher. A barrier that rests on an extended curve is rough. Searching 61 defects again, with three times the random moves, found a lower state at 7 of their 183 stable charges (4%).", "definitions": "Q is the mass-weighted distance along the straight line from the higher charge's minimum (x = 0) to the lower's (x = 1). A charge's relaxation energy is its energy at the other's structure above its own minimum. Its phonon energy is from the cell's curvature along Q about that minimum, and its Huang–Rhys factor counts the phonons in its relaxation. A barrier on the curves is the least classical energy at which the two states meet, with the carrier at its band's edge. Tunnelling or a crossing off the line can make a real activation energy far lower, and a repulsive centre's field adds to it. Marcus's is (released − λ)²/4λ, for the mean relaxation energy λ, where the two are within twofold. A capture is inverted if it releases more than the final charge's relaxation energy. Light's energies are vertical ones, between the level and that band's edge. They're given where they lie in the gap and both charges keep the carrier on the defect, and don't show that it glows. A width is at half height, for a Gaussian. It takes one vibration along the line for all those in the cell, and so is narrower than they would give wherever soft and stiff ones both take part. A cross-section is for direct capture by many phonons alone, into one final structure, and is the coefficient over √(3kT/m), with the density-of-states mass. It leaves out capture through excited or hydrogen-like states, other vibrations, Auger capture and light, so a real one can be far larger. The carrier is taken to be in its band, though many oxides trap holes by themselves. A host's atom between the sites, with an empty site beside it, has sometimes just swung aside by about 1 Å, with its bonds whole. A small v is a vacancy.", "notes_with_values_in_HSE06_unless_they_name_another_method": ["Some of these results are doubtful; see the notes after them."], "band_gap_eV": {"HSE06": 1.35, "DD-r²SCAN": 1.35, "HISS": 1.72, "r²SCAN": 0.96}, "level_above_valence_band_eV": {"HSE06": 0.34, "DD-r²SCAN": 0.35, "HISS": 0.46, "r²SCAN": 0.16}, "distance_between_the_minima_u½Å": {"HSE06": 2.73, "DD-r²SCAN": 2.44, "HISS": 2.7, "r²SCAN": 2.1}, "longest_move_of_an_atom_Å": {"HSE06": 0.14, "DD-r²SCAN": 0.11, "HISS": 0.13, "r²SCAN": 0.06}, "part_of_each_relaxation_energy_from_ions_beyond_the_cell_eV": 0.01, "states": [{"charge": 0, "net_spin_μB": 2, "structure_in_HSE06": "One Ga lies on a 4-fold site of As, with 4 Ga at 2.41 to 2.57 Å. One Ga lies on a 4-fold site of As, with 4 Ga at 2.41 to 2.57 Å. Those two atoms are 3.58 Å apart.", "relaxation_energy_eV": {"HSE06": 0.19, "DD-r²SCAN": 0.17, "HISS": 0.24, "r²SCAN": 0.12}, "phonon_energy_meV": {"HSE06": 14, "DD-r²SCAN": 15, "HISS": 16, "r²SCAN": 14}, "Huang_Rhys_factor": {"HSE06": 13.0, "DD-r²SCAN": 11.0, "HISS": 15.0, "r²SCAN": 7.8}}, {"charge": -1, "net_spin_μB": 1, "structure_in_HSE06": "One Ga lies on a 4-fold site of As, with 4 Ga at 2.40 to 2.55 Å. One Ga lies on a 4-fold site of As, with 4 Ga at 2.38 to 2.53 Å. Those two atoms are 3.59 Å apart.", "relaxation_energy_eV": {"HSE06": 0.21, "DD-r²SCAN": 0.19, "HISS": 0.3, "r²SCAN": 0.14}, "phonon_energy_meV": {"HSE06": 17, "DD-r²SCAN": 17, "HISS": 20, "r²SCAN": 16}, "Huang_Rhys_factor": {"HSE06": 12.0, "DD-r²SCAN": 10.0, "HISS": 15.0, "r²SCAN": 8.5}}], "electron_capture": {"reaction": "Ga_As–Ga_As(0) + e⁻ → Ga_As–Ga_As(-1)", "centre": "neutral", "energy_released_eV": {"HSE06": 1.01, "DD-r²SCAN": 1.0, "HISS": 1.26, "r²SCAN": 0.8}, "barrier_rests_on_an_extended_curve_in": "HSE06, DD-r²SCAN, HISS and r²SCAN", "barrier_on_the_curves_eV": {"HSE06": "0.6 to 1.2, by where the extension begins", "DD-r²SCAN": 1.1, "HISS": 0.76, "r²SCAN": 0.58}, "Marcus's_barrier_eV": {"HSE06": 0.81, "DD-r²SCAN": 0.96, "HISS": 0.9, "r²SCAN": 0.85}, "emitted_light_eV": {"HSE06": 0.79, "DD-r²SCAN": 0.81, "HISS": 0.96, "r²SCAN": 0.66}, "its_width_at_0_K_eV": {"DD-r²SCAN": 0.11, "HISS": 0.16, "r²SCAN": 0.12}, "absorbed_light_that_frees_the_carrier_eV": {"HSE06": 1.19, "DD-r²SCAN": 1.17, "HISS": 1.5, "r²SCAN": 0.92}, "doubts_on_the_cross_section": "The coupling along the line is very weak, as it is where symmetry forbids it, so other vibrations, or a band just past the edge, may carry the capture.", "direct_multiphonon_cross_section_at_300_K_cm²": {"DD-r²SCAN": "under 1e-24", "HISS": "under 1e-24", "r²SCAN": "under 1e-24"}, "in_HSE06": {"coupling_eV_per_u½Å": 0.0003, "coupling_taken_at": "Ga_As–Ga_As(-1)", "Sommerfeld_factor_at_300_K": 1.0}}, "hole_capture": {"reaction": "Ga_As–Ga_As(-1) + h⁺ → Ga_As–Ga_As(0)", "centre": "attractive", "energy_released_eV": {"HSE06": 0.34, "DD-r²SCAN": 0.35, "HISS": 0.46, "r²SCAN": 0.16}, "barrier_rests_on_an_extended_curve_in": "HSE06, DD-r²SCAN, HISS and r²SCAN", "barrier_on_the_curves_eV": {"HSE06": 0.05, "DD-r²SCAN": 0.08, "HISS": 0.08, "r²SCAN": 0.0}, "Marcus's_barrier_eV": {"HSE06": 0.03, "DD-r²SCAN": 0.04, "HISS": 0.03, "r²SCAN": 0.0}, "emitted_light_eV": {"HSE06": 0.16, "DD-r²SCAN": 0.18, "HISS": 0.22}, "its_width_at_0_K_eV": {"HSE06": 0.11, "DD-r²SCAN": 0.11, "HISS": 0.14}, "absorbed_light_that_frees_the_carrier_eV": {"HSE06": 0.56, "DD-r²SCAN": 0.54, "HISS": 0.76, "r²SCAN": 0.3}, "doubts_on_the_cross_section": "The coupling was taken at a minimum beyond the stretch over which the curves follow one orbital, so it may be another orbital's.", "direct_multiphonon_cross_section_at_300_K_cm²": {"HSE06": 2.7e-14, "DD-r²SCAN": 9.9e-15, "HISS": 9.9e-15, "r²SCAN": 7.1e-14}, "its_range_among_the_hybrids_in_decades": 0.4, "in_HSE06": {"coupling_eV_per_u½Å": 0.013, "coupling_taken_at": "Ga_As–Ga_As(0)", "Sommerfeld_factor_at_300_K": 4.5, "coefficient_at_300_K_cm³_per_s": 4.1e-07, "cross_section_cm²": {"150 K": 2.2e-14, "450 K": 2.7e-14}, "its_activation_energy_near_300_K_eV": 0.0}}, "agreement_between_methods": {"the_level_lies": {"in the gap's lower half": "HSE06, DD-r²SCAN, HISS and r²SCAN"}, "the_lower_barrier_on_the_curves_is": {"the hole's": "DD-r²SCAN, HISS and r²SCAN"}, "the_electron's_capture_is": {"inverted": "HSE06, DD-r²SCAN, HISS and r²SCAN"}, "the_hole's_capture_is": {"inverted": "HSE06, DD-r²SCAN, HISS and r²SCAN"}, "range_of_λ_among_the_hybrids_as_percent_of_its_mean": 44}, "atoms_in_HSE06": {"orbital_that_takes_the_carrier": "By Löwdin's projections at x = 0.5 and one k-point, which can make like atoms differ, it has 20% on Ga2 (mostly p) and 17% on Ga9 (mostly p), and 11% on the half of the atoms that is furthest from the defect.", "bonds_and_near_distances_that_change_most_Å_from_0_to_-1": ["Ga2–Ga9 2.568 → 2.383", "As2–Ga6 2.523 → 2.557", "Ga1–Ga5 2.518 → 2.552", "Ga6–Ga2 2.559 → 2.526", "As3–Ga11 2.464 → 2.432", "As1–Ga10 2.465 → 2.434"], "columns": "atom | place at x = 0, in Å from the defect's middle | move to x = 1, in Å | moments at x = 0 and 1, in μB | Bader charges likewise", "nearest_atoms": ["Ga1 | -1.26 -1.26 0.00 | 0.01 0.04 -0.01 | 0.23 0.21 | -0.02 0.00", "Ga2 | 1.26 1.26 0.00 | -0.02 0.08 0.08 | 0.23 0.00 | -0.02 -0.03", "Ga3 | -0.01 -2.74 1.43 | 0.01 0.02 -0.03 | 0.03 0.02 | 0.57 0.55", "Ga4 | 2.74 0.01 1.43 | 0.02 0.00 -0.08 | 0.03 0.00 | 0.57 0.55", "Ga5 | -0.13 0.13 -1.76 | 0.12 0.05 0.03 | 0.04 0.02 | 0.36 0.36", "Ga6 | 2.60 2.79 -1.56 | -0.01 -0.10 -0.03 | 0.03 0.00 | 0.59 0.58", "Ga7 | -2.79 -2.60 -1.56 | 0.01 0.02 0.03 | 0.03 0.05 | 0.59 0.57", "Ga8 | -2.94 0.12 1.37 | 0.02 0.01 0.00 | 0.20 0.17 | 0.60 0.59", "Ga9 | -0.12 2.94 1.37 | 0.03 -0.06 -0.05 | 0.20 0.00 | 0.60 0.54", "As1 | 1.37 4.30 2.75 | -0.05 0.01 0.01 | 0.04 0.00 | -0.80 -0.81", "As2 | 4.11 4.22 -0.13 | -0.03 -0.03 -0.01 | 0.00 0.00 | -0.79 -0.79", "As3 | -1.49 4.31 -0.11 | -0.02 0.01 0.04 | 0.04 0.00 | -0.80 -0.81", "Ga10 | -0.06 5.73 4.16 | 0.00 0.01 0.01 | 0.02 0.00 | 0.81 0.81", "Ga11 | -2.90 5.74 1.32 | -0.01 0.01 0.00 | 0.02 0.00 | 0.81 0.81"]}, "curves_in_HSE06": {"columns": "x | Q in u½Å | the cell's energy in eV above its own minimum, of Ga_As–Ga_As(0) | of Ga_As–Ga_As(-1). Brackets mark a point that the curve leaves out, as one charge's electrons are changing their state there or before it, and a dash one that wasn't obtained.", "points": ["-4.37 | -11.94 | 2.536 | –", "-2.94 | -8.03 | 1.357 | –", "-1.88 | -5.14 | 0.588 | –", "-0.89 | -2.43 | 0.136 | (0.450)", "0.00 | 0.00 | 0.000 | (0.198)", "0.25 | 0.68 | 0.011 | 0.124", "0.50 | 1.37 | 0.044 | 0.058", "0.75 | 2.05 | 0.099 | 0.015", "1.00 | 2.73 | 0.174 | 0.000", "1.76 | 4.82 | (0.438) | 0.166", "2.42 | 6.62 | – | 0.636", "3.04 | 8.32 | – | 1.439", "3.64 | 9.95 | – | 2.648"]}, "host_crystal": {"primitive_cell_Å": ["2.8340 -2.8341 0.0000", "-2.8340 0.0000 -2.8340", "2.8340 2.8341 0.0000"], "supercell_matrix": [[3, 6, 3], [3, 0, 3], [3, 0, -3]], "nearest_image_Å": 17, "means_over_directions_in_r²SCAN": {"optical_permittivity": 11.67, "static_permittivity": 13.6, "mean_longitudinal_optical_phonon_meV": 36}, "masses_of_one_band_and_valley_in_HSE06": {"electron": {"density_of_states": 0.061, "harmonic_mean": 0.061}, "hole": {"density_of_states": 0.58, "harmonic_mean": 0.13}}}, "notes_on_the_results": {"notes_with_values_in_HSE06_unless_they_name_another_method": ["In the search for starts Ga_As–Ga_As(0) had another spin within 0.1 eV, so its spin is undecided.", "In r²SCAN the search's lowest Ga_As–Ga_As(0) had a net spin of 0 μB, but that method's values here are at HSE06's spin.", "At the other charge's structure Ga_As–Ga_As(0) has a lower electronic state than the one whose values are given: by 0.17 eV in r²SCAN (net spin 0 μB).", "In HSE06 the range of the electron's barrier includes an extension from a point at which two orbitals seem to mix, which tends to be too high.", "In HSE06 the curves leave out one or more points at or between the minima, from where the energy or slope breaks from their trend, so barriers beyond that are less sure.", "In this host bonds that should be equal can come out slightly unequal. "]}, "run_times": ["HSE06 relaxation and search for lower electronic states in our DFT code, 3 runs (216 atoms): 34 to 66 s each on one H100.", "HSE06 in our DFT code: both charges' relaxations, the points of both curves, and the searches for lower electronic states (216 atoms): 379 s on one H100.", "HSE06 relaxation of the perfect supercell, and band edges in the primitive cell, in our DFT code (216 atoms): 13 s on one H200.", "HSE06 electron–phonon couplings with the band edges in our DFT code (216 atoms): 246 s on one H100.", "DD-r²SCAN in our DFT code: both charges' relaxations, the points of both curves, and the searches for lower electronic states (216 atoms): 450 s on one H100.", "DD-r²SCAN relaxation of the perfect supercell, and band edges in the primitive cell, in our DFT code (216 atoms): 17 s on one H100.", "HISS in our DFT code: both charges' relaxations, the points of both curves, and the searches for lower electronic states (216 atoms): 455 s on one H100.", "HISS relaxation of the perfect supercell, and band edges in the primitive cell, in our DFT code (216 atoms): 24 s on one H100.", "r²SCAN in our DFT code: both charges' relaxations, the points of both curves, and the searches for lower electronic states (216 atoms): 2,903 s on 32 vCPUs (AMD EPYC 9755).", "r²SCAN relaxation of the perfect supercell, and band edges in the primitive cell, in our DFT code (216 atoms): 34 s on 32 vCPUs (AMD EPYC)."]}